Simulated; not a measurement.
{"formula": "AgInSeS", "space_group": "Cc", "property": "piezoelectric response", "method": {"name": "r²SCAN+rVV10, from the Berry phases and stresses of strained cells, the Born charges and the vibrations at Γ, at 0 K, with the response to a field in r²SCAN", "program": "dft", "known_error": "In our tests of r²SCAN on three crystals like wurtzite, d₃₃ was 2 to 20% from the measured one, and a soft crystal's coefficients, or those whose electrons' and atoms' parts largely cancel, can be much further off."}, "notes": ["The coefficients are the independent ones of one domain, in Voigt's notation, with x along a and y in the plane of a and b. e is for a held strain, and d for a free crystal.", "The remaining notes are on the crystal's structure and ground state.", "r²SCAN+rVV10 puts Cu's and Ag's filled d levels too high, so such a compound's gap is typically 0.6 to 1.1 eV too narrow, and can close."], "caution": "Some of these results are doubtful; see the notes after them.", "values": {"largest_longitudinal_e_C_per_m2": 0.42, "largest_longitudinal_d_pC_per_N": 10.9, "largest_shear_d_pC_per_N": 24.0, "size_of_hydrostatic_d_pC_per_N": null, "largest_longitudinal_g_mV_m_per_N": 110, "largest_thickness_coupling_k2_percent": 2.4, "largest_shear_thickness_coupling_k2_percent": 6.3, "largest_clamped_film_e31f_C_per_m2": 0.46, "largest_harvesting_figure_GPa": 2.2, "e_C_per_m2": {"e11": -0.03, "e12": 0.0, "e13": -0.01, "e15": -0.33, "e24": 0.35, "e26": 0.07, "e31": -0.09, "e32": 0.32, "e33": 0.13, "e35": 0.07}, "d_pC_per_N": {"d11": -1.3, "d12": 1.3, "d13": -1.3, "d15": -18.3, "d24": 19.9, "d26": 13.5, "d31": -4.5, "d32": 5.4, "d33": 1.4, "d35": 3.1}, "elastic_constants_GPa": {"C11": 72.9, "C12": 35.9, "C13": 45.2, "C22": 77.5, "C23": 48.7, "C33": 59.4, "C44": 18.8, "C55": 18.5, "C66": 7.6, "C15": -4.0, "C25": -0.4, "C35": -3.4, "C46": -1.7}}, "structure": {"cell": {"a": 8.453, "b": 8.484, "c": 7.11, "beta": 126.04}, "sites": [["Ag", "4a", 0, 0.1525, 0], ["In", "4a", 0.0106, 0.3754, 0.5038], ["Se", "4a", 0.132, 0.1186, 0.7454], ["S", "4a", 0.1327, 0.3886, 0.2607]], "relaxed_in": "r²SCAN+rVV10", "starting_structure": "a calculated one from the Open Quantum Materials Database"}, "ground_state": {"method": "r²SCAN+rVV10", "program": "dft", "energy_above_hull_meV_per_atom": 5, "magnetic_order": "none"}, "notes_on_the_results": {"notes": ["The longitudinal e is largest in size along (x, y, z) = (0.06, 0.79, 0.61), at +0.42 C/m². Of that, −0.67 comes from the electrons with the atoms held, and +1.09 from the atoms' shifts.", "A plate's most nearly longitudinal thickness vibration has a coupling k² of up to 2.4%, with the plate's normal along (x, y, z) = (0.09, 0.78, 0.63). Along it, the static permittivity with the cell held is 10.6, and the stiffness against stretching is 78 GPa. A shear thickness vibration's k² is up to 6.3%, with the normal along b.", "In a film that its substrate holds in the plane, the transverse coefficient e₃₁,f, which is the charge on its faces for a stretch in the plane, is up to 0.46 C/m² in size, with the film's normal along (x, y, z) = (−0.77, 0.00, 0.64). The harvesting figure e₃₁,f²/ε is up to 2.2 GPa, with the normal along (x, y, z) = (−0.77, 0.00, 0.63), where the film's relative permittivity is 10.5.", "In size, the largest longitudinal d is 10.9 pC/N, along (x, y, z) = (0.18, 0.82, 0.54). The largest voltage coefficient g of a plate with electrodes on its faces, which is d over the free crystal's permittivity, both along its normal, is 110 mV m/N, along (x, y, z) = (0.18, 0.82, 0.54). The largest shear coefficient of any cut is 24.0 pC/N in size, with the field along b, and the shear in a plane that contains the field. The hydrostatic coefficient is too unsure to count as a result, since a small error in the forces would change it by more than a quarter.", "Those oversensitive figures came out as follows: the hydrostatic coefficient 2.5 pC/N."]}, "run_times": {"this_property": ["r²SCAN+rVV10 finite-difference Γ-point phonons with their ground state (8 atoms, 200 k-points): 4.5 min on 16 vCPUs (AMD EPYC).", "r²SCAN DFPT permittivity and Born charges with their ground state (8 atoms, 200 k-points, 2,880-point k-mesh for the field's response in a reduced basis): 29 min on 32 vCPUs (AMD EPYC).", "r²SCAN+rVV10 single point with Berry-phase polarisation, 9 runs (8 atoms, 448 k-points): 26 to 91 s each on 16 vCPUs, summing to 7.1 min.", "Together these used 19 vCPU-hours."]}}